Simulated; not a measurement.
{"formula": "C16H20MnN8O6", "space_group": "P-1", "property": "band gap and magnetic moments under pressure", "method": {"name": "r²SCAN+rVV10, from cells of slightly less and more volume with the shape and atoms relaxed, at 0 K", "program": "dft", "known_error": "In our tests of r²SCAN on nine mostly stiff crystals without moments, the gap's dE/d ln V was on average 1.0 eV from the measured one and its dE/dP 7 meV per GPa, though a soft crystal's error per GPa can be many times that, and those tests say nothing of a magnet's slopes."}, "notes": ["Its molecules, chains or layers are only weakly bound to one another, so the modulus, and any slope per GPa, is rough.", "The remaining notes are on the crystal's structure and ground state.", "r²SCAN makes azides too stable beside N₂. So an azide can seem stable though the real one would release energy by giving off N₂.", "Without a U, the gap in r²SCAN+rVV10 of a compound with moments on an open d shell can be several times too narrow.", "r²SCAN+rVV10 can choose the wrong magnetic order, or give one to a crystal that really has none."], "caution": "Some of these results are doubtful; see the notes after them.", "values": {"gap_slope_with_pressure_meV_per_GPa": 59.7, "gap_slope_with_log_volume_eV": -0.97, "least_direct_gap_slope_with_log_volume_eV": -0.84, "log_moment_slope_with_log_volume": -0.03, "hydrostatic_bulk_modulus_GPa": 16.2}, "structure": {"cell": {"a": 5.255, "b": 9.573, "c": 10.326, "alpha": 68.46, "beta": 74.71, "gamma": 79.72}, "sites": [["Mn", "1a", 0, 0, 0], ["C", "2i", 0.0482, 0.6378, 0.8097], ["C", "2i", 0.122, 0.5122, 0.9386], ["C", "2i", 0.1455, 0.1046, 0.673], ["C", "2i", 0.3065, 0.6542, 0.5706], ["C", "2i", 0.3332, 0.1907, 0.5409], ["C", "2i", 0.3588, 0.1656, 0.413], ["C", "2i", 0.4413, 0.7733, 0.7009], ["C", "2i", 0.5001, 0.7154, 0.4529], ["O", "2i", 0.0527, 0.9379, 0.342], ["O", "2i", 0.2177, 0.0773, 0.7884], ["O", "2i", 0.2582, 0.0946, 0.0741], ["N", "2i", 0.2042, 0.5982, 0.273], ["N", "2i", 0.2299, 0.6915, 0.1612], ["N", "2i", 0.2552, 0.7864, 0.0463], ["N", "2i", 0.2758, 0.6871, 0.6903], ["H", "2i", 0.0424, 0.2633, 0.1606], ["H", "2i", 0.0894, 0.3994, 0.2306], ["H", "2i", 0.192, 0.4079, 0.9143], ["H", "2i", 0.1655, 0.5835, 0.572], ["H", "2i", 0.2435, 0.0309, 0.175], ["H", "2i", 0.2307, 0.0932, 0.4051], ["H", "2i", 0.2818, 0.5436, 0.9695], ["H", "2i", 0.4393, 0.1245, 0.0304], ["H", "2i", 0.3998, 0.793, 0.8017], ["H", "2i", 0.5113, 0.695, 0.3552]], "relaxed_in": "r²SCAN+rVV10", "starting_structure": "a measured one from the Crystallography Open Database"}, "ground_state": {"method": "r²SCAN+rVV10", "program": "dft", "energy_above_hull_meV_per_atom": 247, "band_gap_eV": 0.66, "magnetic_order": "ferromagnetic", "kind_of_order_is_decided_in_this_method": false}, "notes_on_the_results": {"notes": ["With 2% less and more volume (steps of 0.02 in ln V), and the shape and atoms relaxed, in the same magnetic order, the pressure changes by +0.35 and −0.29 GPa, which is a bulk modulus of 16.2 GPa. Each 1% of volume changes a by 0.42%, b by 0.36% and c by 0.15%, and the angles too.", "The r²SCAN+rVV10 gap changes by +19 meV when squeezed and by −20 meV when stretched, so dE/d ln V is −0.97 eV and dE/dP is 59.7 meV per GPa.", "The least direct gap changes by +16 meV when squeezed and by −17 meV when stretched, so its dE/d ln V is −0.84 eV and its dE/dP is 51.7 meV per GPa.", "The integral of the spin density's size, which is 0.10 μB per atom, changes by +0.07% when squeezed and by −0.07% when stretched, so d ln m/d ln V is −0.03. The net moment doesn't change.", "A slope of under 1 eV in the volume is within the method's error, so even its sign is unsure.", "The remaining notes are on the crystal's structure and ground state.", "Its volume ends 6% smaller than in the measured structure from which it began. The calculation leaves out thermal and zero-point expansion.", "The magnetic order is undecided, since the lowest states are too close to rank with confidence."]}, "run_times": {"this_property": ["r²SCAN+rVV10 relaxation in a fixed cell, 9 runs (51 atoms, 96 k-points, spin-polarised): from 49 s (1 step) to 3.9 min (12 steps) on 16 vCPUs (AMD EPYC), summing to 22 min.", "r²SCAN+rVV10 single point with band energies, 3 runs (51 atoms, 96 k-points, bands at 49 k-points, spin-polarised): 44 to 49 s each on 16 vCPUs (AMD EPYC), summing to 2.3 min.", "Together these used 6.4 vCPU-hours."]}}